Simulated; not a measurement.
{"formula": "Cd2MnS3", "space_group": "Cm", "property": "magnetic ordering temperature, exchange couplings and magnons", "method": {"name": "r²SCAN linear response, with a classical Monte Carlo", "program": "The DFT code and UppASD 6.0.2", "known_error": "On insulators it came within a fifth of the measured ordering temperature for 10 of 16 in our first test, but within a quarter for only 3 of 11 in a second, where it gave 0.5 to 5 times the measured one."}, "notes": ["These values belong to the calculated collinear order, which may well not be the real one, and another order would have others.", "The spins are turned slightly, with all the electrons free to relax, and the energy is mapped on E = −Σ J e·e over pairs of unit vectors, so a positive J favours parallel spins.", "The response is on a k-mesh of 40 points, with 252 empty bands and a smearing of 0.05 eV.", "The model leaves out anisotropy, which can hold a collinear order against a small gain.", "The Curie–Weiss temperature is much rougher than an ordering temperature, and can have the wrong sign where couplings compete.", "A coupling's neighbours are the number of such pairs that an atom of its first site has, on average.", "With the same couplings, quantum spins S would have mean-field and Curie–Weiss temperatures (S + 1)/S times as large as these classical ones.", "For Cr, Mn, Fe and Ni, r²SCAN's couplings are about 1.1 to 1.7 times too strong (judging by Alaei et al., arXiv:2504.15764). Classical spins order too low, which partly hides that in the temperature.", "An element's sites are numbered as they come in the structure.", "The remaining notes are on the crystal's structure and ground state.", "A non-collinear magnetic order, of which none was calculated, may be lower.", "r²SCAN can choose the wrong magnetic order, or give one to a crystal that really has none."], "caution": "Some of these results are doubtful; see the notes after them.", "values": {"neel_temperature_K": null, "mean_field_temperature_K": null, "curie_weiss_temperature_K": -310, "model_keeps_the_order": false, "magnon_bandwidth_meV": null, "mean_spins_with_what_they_induce_μB": {"Mn1": 4.92, "Mn2": 4.92}, "chief_couplings": [{"pair": "Mn1–Mn2", "distance_Å": 4.03, "neighbours": 2, "spins": "half opposed", "J_meV": -19.0}, {"pair": "Mn1–Mn2", "distance_Å": 8.24, "neighbours": 2, "spins": "opposed", "J_meV": -0.8}, {"pair": "Mn1–Mn1", "distance_Å": 4.08, "neighbours": 2, "spins": "opposed", "J_meV": -18.6}, {"pair": "Mn1–Mn1", "distance_Å": 7.82, "neighbours": 4, "spins": "half opposed", "J_meV": -0.5}, {"pair": "Mn2–Mn2", "distance_Å": 4.08, "neighbours": 2, "spins": "opposed", "J_meV": -18.6}]}, "structure": {"cell": {"a": 15.1, "b": 4.083, "c": 9.72, "beta": 105.23}, "sites": [["Cd", "2a", 0, 0, 0], ["Cd", "2a", 0.0569, 0, 0.6052], ["Cd", "2a", 0.3316, 0, 0.6628], ["Cd", "2a", 0.6688, 0, 0.3255], ["Mn", "2a", 0.3885, 0, 0.2676], ["Mn", "2a", 0.7253, 0, 0.9408], ["S", "2a", 0.209, 0, 0.7996], ["S", "2a", 0.2699, 0, 0.3942], ["S", "2a", 0.537, 0, 0.4432], ["S", "2a", 0.6023, 0, 0.0582], ["S", "2a", 0.871, 0, 0.1257], ["S", "2a", 0.9308, 0, 0.7335]], "relaxed_in": "r²SCAN", "starting_structure": "a calculated one from the Materials Project"}, "ground_state": {"method": "r²SCAN", "program": "dft", "energy_above_hull_meV_per_atom": 13, "magnetic_order": "antiferromagnetic"}, "notes_on_the_results": {"notes": ["In this calculation it is an insulator.", "All of one atom's couplings add up to: Mn1 +40.6, Mn2 +40.7 meV. In such a sum each counts as positive where it favours this order. The model fades them out between 7 and 14 Å, and each sum is of the faded ones, though the chief couplings are given whole. Pairs that the crystal's symmetry relates have different couplings in this order, which no Heisenberg model on a rigid lattice would give. The couplings are therefore averaged, and then add up to: Mn1 +39.0, Mn2 +39.0 meV. In the model, parallel spins lie 60 meV per spin above this order, with the structure held.", "Cooled in UppASD, the model ends in a spiral or canted state, 2.8 meV per spin below this order. That gain is 12.6% of the cooled state's energy. In that state the Mn1–Mn2 pairs at 4.03 Å that are parallel in this order have a mean cosine of −0.26, and the Mn1–Mn2 pairs at 4.03 Å that are opposed in this order have a mean cosine of −0.26. That is for the averaged couplings. With those that were calculated, a small turn lowers this order's energy.", "In a classical Monte Carlo (UppASD) the cooled state orders at 48 K, against 172 K in mean field. Since that state isn't the collinear order that was calculated, neither of its temperatures is given as a value. Couplings from small turns may not hold so far from the calculated order, so they suggest only that turning some spins would lower it. In one direction its order has next to no stiffness, since its layers or chains are hardly coupled or since couplings cancel, and a lone layer or chain of such spins never quite orders. So the Monte Carlo's figure is only an estimate: the temperature at which the order spreads across the finite sample that was simulated, or across one of its layers. Whether and where the real crystal orders would depend on its anisotropy and on quantum fluctuations, which are left out.", "The remaining notes are on the crystal's structure and ground state.", "In its magnetic order, a distortion shifts atoms by up to 0.02 Å, which is averaged out in the structure that is given.", "Without a U, the gap in r²SCAN of a compound with moments on an open d shell can be several times too narrow."]}, "run_times": {"this_property": ["r²SCAN single point (24 atoms, 36 k-points, spin-polarised, light settings): 24 s on 16 vCPUs (Intel Xeon).", "r²SCAN single point with exchange couplings (24 atoms, 40 k-points, spin-polarised): 15 min on 32 vCPUs (Intel Xeon).", "UppASD, classical Heisenberg Monte Carlo temperature scan with the model's ground state (4 spins and 160 couplings per cell, supercells of some thousands of spins): 48 s on 16 vCPUs (AMD EPYC).", "Together these used 8.2 vCPU-hours."]}}